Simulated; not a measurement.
{"formula": "KYbFeO3", "space_group": "Cmcm", "property": "relaxed structure and formation energy", "method": {"name": "r²SCAN+U (U = 2.5 eV on Fe)", "program": "dft", "known_error": "On oxides and halides with a U in our tests, it missed measured formation enthalpies by 0.03 eV per atom and volumes by 1% on average."}, "notes": ["The hull is built from a list of measured and predicted phases of these elements, in the same method. Most of those were relaxed by a learned potential and then loosely by DFT, which in a few left the potential's cell as it was.", "The energies of the metals with a U, and of O₂, F₂ and Cl₂, each have a shift that is fitted to measured formation enthalpies.", "A label such as O1 counts that element's sites, in the structure's order.", "The formation energy is relative to bcc K, fcc Yb, Fe's fitted energy and O₂'s fitted energy.", "Our list of phases has no other structure of this formula, so none was compared.", "r²SCAN binds trivalent Yb too weakly, by about 0.6 eV for each Yb atom beyond its usual error, and divalent YbCl₂ by 0.4, in our tests against measurement. It also puts Yb's filled 4f levels too high, which narrows the gap of a compound of divalent Yb or closes it.", "Beside the open 4f shell of trivalent Ce, Eu or Yb, the gap in r²SCAN+U usually opens at the 4f levels, and was 4 to 8 times too narrow in our tests on five oxides.", "r²SCAN+U can choose the wrong magnetic order, or give one to a crystal that really has none."], "caution": "Some of these results are doubtful; see the notes after them.", "structure": {"cell": {"a": 3.499, "b": 12.668, "c": 8.957}, "sites": [["K", "4c", 0, 0.3091, 0.25], ["Yb", "4a", 0, 0, 0], ["Fe", "4c", 0, 0.5831, 0.25], ["O", "4c", 0, 0.9843, 0.25], ["O", "8f", 0, 0.3917, 0.5421]], "relaxed_in": "r²SCAN+U (U = 2.5 eV on Fe)", "before_relaxation": {"source": "a calculated one from the Open Quantum Materials Database", "space_group": "Cmcm", "cell": {"a": 3.434, "b": 11.902, "c": 9.249}, "sites": [["K", "4c", 0, 0.2678, 0.25], ["Yb", "4a", 0, 0, 0], ["Fe", "4c", 0, 0.54, 0.25], ["O", "4c", 0, 0.9561, 0.25], ["O", "8f", 0, 0.3845, 0.5787]]}}, "values": {"formation_energy_eV_per_atom": -2.268, "energy_above_hull_meV_per_atom": 154, "band_gap_eV": 0.45, "gap_is_direct": false, "least_direct_gap_eV": 0.51, "density_g_per_cm3": 5.29, "volume_Å3_per_atom": 16.54, "magnetic_order": "ferrimagnetic", "kind_of_order_is_decided_in_this_method": false, "net_moment_μB_per_formula_unit": 3.0, "dimensions_of_bonding": 3, "is_polar": false, "nearest_neighbours_Å": {"Fe–O": 1.89, "Yb–O": 2.25, "K–O": 2.82}, "neighbours": {"K": "4 O (2 at 2.82 and 2 at 2.83 Å) [KO₄, all to one side, with angles of 73, 77 and 136°]", "Yb": "6 O (2 at 2.25 and 4 at 2.26 Å) [YbO₆ octahedron, angles 78 to 102°]", "Fe": "4 O (2 at 1.89 and 2 at 2.15 Å, the nearest two 161° apart) [FeO₄, with angles of 96, 109 and 161°]", "O1": "2 Fe at 2.15 Å, 2 Yb at 2.25 Å and 2 K at 2.83 Å", "O2": "1 Fe at 1.89 Å, 2 Yb at 2.26 Å and 1 K at 2.82 Å"}, "shortest_distances_of_other_pairs_Å": {"Yb–Fe": 3.03, "K–Fe": 3.36, "K–K": 3.5, "Yb–Yb": 3.5, "Fe–Fe": 3.5, "K–Yb": 3.73}, "lowest_mixture_of_other_formulas": [{"formula": "KFeO2", "space_group": "Pbca", "share_of_atoms": 0.444, "formation_energy_eV_per_atom": -1.802, "structure_is_from": "the Materials Project"}, {"formula": "Yb2O3", "space_group": "Ia-3", "share_of_atoms": 0.278, "formation_energy_eV_per_atom": -3.558, "structure_is_from": "the Materials Project"}, {"formula": "KYbO2", "space_group": "R-3m", "share_of_atoms": 0.222, "formation_energy_eV_per_atom": -2.85, "structure_is_by_analogy": true}, {"formula": "Fe", "share_of_atoms": 0.056}], "energy_above_that_mixture_meV_per_atom": 154}, "notes_on_the_results": {"notes": ["DFT reaches this structure both by itself and after a learned potential has taken the relaxation's first steps. No distortion of lower symmetry was looked for, except any that an order of spins or orbitals brings, so the crystal may be unstable against one.", "The crystal's relaxation moved far from the starting structure.", "Through its 6 O, Yb shares edges with 2 Yb and 4 Fe, and corners with 2 Yb (Yb–O–Yb 170°). Through its 4 O, Fe shares edges with 4 Yb, and corners with 2 Fe (Fe–O–Fe 109°). That count leaves out K.", "The strongest bonds, judged by their lengths, form a three-dimensional network only if contacts that aren't among the listed neighbours are counted too, of which the shortest is K–Fe at 3.36 Å.", "The lowest calculated mixture of competing phases rests on the fitted energy of Fe, with which that metal's compounds are usually off by 0.1 eV for each of its atoms, and seldom by over 0.3. Alloys and other metal-rich compounds of Fe are left out in r²SCAN+U, and one of them might lower the mixture.", "The magnetic order is undecided, since the lowest states are too close to rank with confidence.", "Occupations of the d shells' natural orbitals, out of 1 for each spin, with U = 2.5 eV on Fe: Fe, majority 0.99 × 4, 0.94 and minority 0.96, 0.19, 0.09 × 2, 0.06.", "The electrons with a U may settle in several states, and this is the lowest that a search found in this cell.", "The band gap runs from the top of the valence bands at Γ in the minority spin to the bottom of the conduction bands at a point near k = (0.48, 0, 0.41) in the other. The least direct gap within one spin lies at a point near k = (0.48, 0, 0.41). Here k is in the reciprocal axes of the conventional cell.", "Its bands and formation energy have no values with spin–orbit coupling, since the run with it ended with other moments than the run without, which may or may not be the coupling's doing. In r²SCAN+U their gaps are 0.36 eV with it and 0.45 eV without it, on their own k-mesh."]}, "run_times": {"relaxation_and_ground_state": ["The learned potential PET-OMat, first guess at the structure, which DFT may not use (12 atoms): 9 s on 4 vCPUs (Intel Xeon).", "r²SCAN+U single point, 34 runs: from 32 s (12 atoms, 48 k-points, spin-polarised, light settings) to 18 min (12 atoms, 120 k-points, spin-polarised, light settings) on 4 vCPUs (Intel Xeon), summing to 89 min.", "r²SCAN+U single point, 21 runs (spin-polarised): from 20 s (24 atoms, 40 k-points, light settings) to 6.7 min (24 atoms, 240 k-points) on 16 vCPUs, summing to 32 min.", "r²SCAN+U single point (24 atoms, 240 k-points, spin-polarised): 8.5 min on 32 vCPUs (Intel Xeon).", "r²SCAN+U search for the lowest filling of the orbitals, 5 runs (12 atoms, 20 k-points, spin-polarised, light settings): 27 s to 7.3 min each on 4 vCPUs (Intel Xeon), summing to 12 min.", "r²SCAN+U relaxation, 13 runs (spin-polarised): from 55 s (12 atoms, 120 k-points, 6 steps) to 21 min (12 atoms, 480 k-points, 11 steps) on 16 vCPUs, summing to 91 min.", "r²SCAN+U relaxation (24 atoms, 240 k-points, spin-polarised, 7 steps): 29 min on 32 vCPUs (Intel Xeon).", "r²SCAN+U relaxation, with its SCF unconverged, 2 runs (24 atoms, spin-polarised): 2.2 min (240 k-points) and 3.0 min (48 k-points) on 16 vCPUs.", "r²SCAN+U single point with band energies, 3 runs (12 atoms, 240 k-points, spin-polarised): from 30 s (bands at 40 k-points) to 58 s (bands at 142 k-points) on 16 vCPUs, summing to 2.3 min.", "r²SCAN+U single point with band energies (12 atoms, 81 k-points, bands at 16 k-points, spin-polarised): 1.9 min on 4 vCPUs (Intel Xeon).", "r²SCAN+U+SOC single point with band energies, 2 runs (12 atoms, 81 k-points): 7.8 min (bands at 16 k-points) and 16 min (with a search for the band edges over many further k-points) on 16 vCPUs (Intel Xeon).", "Together these used 68 vCPU-hours."]}}